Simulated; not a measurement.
{"formula": "C30H26F8N4O2", "space_group": "P-1", "property": "orbital make-up of the electronic states", "method": {"name": "r²SCAN+rVV10, with Löwdin's projections of the states", "program": "our DFT code", "known_error": "In our tests on 61 crystals, our DFT code and VASP agreed within 0.05 eV on a centre and 1 point on a share nine times in ten, but another choice of orbitals often changes a share by 10 to 60% of itself, and typically moves a centre by 0.1 eV, or by 0.3 for an early metal's d and 0.7 for a metal's p."}, "notes": ["Our DFT code projects the states on free atoms' orbitals, made orthogonal by Löwdin's method, and our own script averages over energy, so counts and shares are approximate.", "A shell's centre is the mean energy of the middle 80% of its filled states, over all its element's atoms, and its marks are the means around their 10% and 90% points. Its count includes its share of the bonds, so a formally empty shell has one too.", "Energies are from the valence-band top, and states are counted down to −12 eV. A shell may have gaps between its marks, so its centre is a mean and needn't be a level. Weight in a distant band can pull a mark far out, and the centre too.", "The shares of the highest filled and the lowest empty state are means over any states that are degenerate with them. Those within 0.3 eV can differ, since a flatter band nearby can outweigh that state.", "The rest of the states lies in shells that aren't named, such as most elements' outer s, or in no orbital, as between the atoms.", "The remaining notes are on the crystal's structure and ground state.", "In a crystal of molecules, the gap in r²SCAN+rVV10 was typically 35 to 45% narrower than by G₀W₀ in our tests."], "caution": "Some of these results are doubtful; see the notes after them.", "structure": {"cell": {"a": 8.279, "b": 9.028, "c": 9.034, "alpha": 93.61, "beta": 99.04, "gamma": 106.62}, "sites": [["C", "2i", 0.0385, 0.032, 0.3566], ["C", "2i", 0.0595, 0.1169, 0.6206], ["C", "2i", 0.0694, 0.3755, 0.7479], ["C", "2i", 0.0816, 0.0683, 0.205], ["C", "2i", 0.0984, 0.1502, 0.4782], ["C", "2i", 0.1219, 0.2422, 0.7487], ["C", "2i", 0.1298, 0.4953, 0.8644], ["C", "2i", 0.2019, 0.3086, 0.451], ["C", "2i", 0.2373, 0.2372, 0.8767], ["C", "2i", 0.247, 0.492, 0.9926], ["C", "2i", 0.2973, 0.3567, 0.9938], ["C", "2i", 0.2954, 0.7689, 0.115], ["C", "2i", 0.3113, 0.6188, 0.1141], ["C", "2i", 0.3395, 0.8006, 0.6741], ["C", "2i", 0.4064, 0.6202, 0.259], ["H", "2i", 0.0184, 0.1508, 0.1587], ["H", "2i", 0.0428, 0.9646, 0.1241], ["H", "2i", 0.1227, 0.3647, 0.3803], ["H", "2i", 0.2192, 0.1226, 0.214], ["H", "2i", 0.2362, 0.8249, 0.0299], ["H", "2i", 0.2596, 0.3851, 0.5555], ["H", "2i", 0.2559, 0.8655, 0.623], ["H", "2i", 0.2791, 0.6765, 0.6365], ["H", "2i", 0.3047, 0.2996, 0.3922], ["H", "2i", 0.3538, 0.8189, 0.7965], ["H", "2i", 0.4018, 0.9628, 0.2897], ["H", "2i", 0.4467, 0.5278, 0.3074], ["H", "2i", 0.4954, 0.8219, 0.5277], ["O", "2i", 0.5063, 0.852, 0.6376], ["N", "2i", 0.375, 0.8458, 0.2503], ["N", "2i", 0.4446, 0.7578, 0.3392], ["F", "2i", 0.0438, 0.61, 0.3692], ["F", "2i", 0.0698, 0.6184, 0.8519], ["F", "2i", 0.2954, 0.1134, 0.8885], ["F", "2i", 0.4105, 0.3403, 0.1106]], "relaxed_in": "r²SCAN+rVV10", "starting_structure": "a measured one from the Crystallography Open Database"}, "values": {"filled_shells": {"C 2p": {"electrons_per_atom": 2.7, "centre_eV": -5.04, "lower_mark_eV": -9.5, "upper_mark_eV": -0.9}, "H 1s": {"electrons_per_atom": 0.7, "centre_eV": -5.74, "lower_mark_eV": -11.0, "upper_mark_eV": -2.5}, "O 2p": {"electrons_per_atom": 4.8, "centre_eV": -3.89, "lower_mark_eV": -8.7, "upper_mark_eV": -1.0}, "N 2p": {"electrons_per_atom": 3.3, "centre_eV": -4.9, "lower_mark_eV": -10.0, "upper_mark_eV": -1.2}, "F 2p": {"electrons_per_atom": 5.2, "centre_eV": -6.35, "lower_mark_eV": -9.6, "upper_mark_eV": -3.6}}, "shares_within_0.3_eV_of_the_valence_band_top_percent": {"C 2p": 83, "N 2p": 6, "H 1s": 5, "F 2p": 3, "O 2p": 1, "the rest": 1}, "shares_within_0.3_eV_of_the_conduction_band_bottom_percent": {"C 2p": 89, "N 2p": 3, "F 2p": 2, "H 1s": 1, "the rest": 4}, "shares_of_the_highest_filled_state_percent": {"C 2p": 84, "N 2p": 8, "F 2p": 5, "H 1s": 3, "the rest": 1}, "shares_of_the_lowest_empty_state_percent": {"C 2p": 90, "N 2p": 3, "F 2p": 2, "H 1s": 1, "the rest": 4}}, "ground_state": {"method": "r²SCAN+rVV10", "program": "our DFT code", "energy_above_hull_meV_per_atom": 325, "magnetic_order": "none"}, "notes_on_the_results": {"notes": ["What a shell has below the lowest energy that is counted, as in the 2s bands of N, O and F, is left out, so its count can be short. That limit may run through a band here, so the marks and centres of H 1s may depend on it.", "The remaining notes are on the crystal's structure and ground state.", "Its volume ends 6% smaller than in the measured structure from which it began. The calculation leaves out thermal and zero-point expansion."]}, "run_times": {"this_property": ["Our DFT code, r²SCAN+rVV10 single point with density of states (70 atoms, 36 k-points, 7×7×7 k-mesh for the density of states): 6.3 min on 16 vCPUs (AMD EPYC)."]}}